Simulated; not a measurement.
{"formula": "Mg2Pt3O8", "space_group": "C2/m", "property": "effective masses", "method": {"name": "r²SCAN without spin–orbit coupling or phonons, as the bare bands' conductivity masses, averaged over each edge's carriers at 300 K", "program": "The DFT code and BoltzTraP2 26.3.1", "known_error": "We have no test on the edges of a gap that may lie between d levels, whose masses depend strongly on the functional."}, "notes": ["A carrier's mass is the harmonic mean over directions.", "The distance to the next band is the least at one k-point, among the states within 0.1 eV of the edge.", "Spin–orbit coupling on its heavy atoms can change the masses markedly.", "Coordinates of k are in the reciprocal axes of the conventional cell.", "The remaining notes are on the crystal's structure and ground state.", "In our tests on compounds of Rh, Ir, Pd, Pt or Au with oxygen or a halogen, the gap in r²SCAN was typically 30 to 50% narrower than HSE06's, which may itself be too wide."], "caution": "Some of these results are doubtful; see the notes after them.", "values": {"electron_mass_mₑ": 1.3, "electron_masses_by_direction_mₑ": {"at 24° from [101]": 0.84, "along b": 1.7, "at 8° from [10−1]": 1.8}, "electron_density_of_states_mass_mₑ": 4.1, "effective_density_of_conduction_states_at_300_K_per_cm3": 2.1e+20, "conduction_bottom_at": "near k = (0.55, 0, −0.4)", "distance_to_the_next_conduction_band_eV": 0.28, "hole_mass_mₑ": 2.0, "hole_masses_by_direction_mₑ": {"at 2° from c": 1.4, "along b": 2.1, "at 2° from the normal to the bc plane": 3.1}, "hole_density_of_states_mass_mₑ": 2.5, "effective_density_of_valence_states_at_300_K_per_cm3": 9.7e+19, "valence_top_at": "zone-boundary point k = (1, 0, 0)", "distance_to_the_next_valence_band_eV": 0.23}, "structure": {"cell": {"a": 9.634, "b": 6.03, "c": 5.297, "beta": 100.75}, "sites": [["Mg", "4i", 0.2976, 0, 0.9202], ["Pt", "2a", 0, 0, 0], ["Pt", "4h", 0, 0.2516, 0.5], ["O", "4i", 0.1046, 0, 0.3645], ["O", "4i", 0.3961, 0, 0.6274], ["O", "8j", 0.1224, 0.2276, 0.8574]], "relaxed_in": "r²SCAN", "starting_structure": "a calculated one from the Alexandria database"}, "ground_state": {"method": "r²SCAN", "program": "dft", "energy_above_hull_meV_per_atom": 35, "magnetic_order": "none"}, "notes_on_the_results": {"notes": ["The gap of these bands, 1.75 eV, is well under HSE06's with spin–orbit coupling, 3.12, so their edges may be other states than the real ones, or have other shapes.", "The remaining notes are on the crystal's structure and ground state.", "Another structure of this formula, one built by analogy with a form of Ca₂Pt₃O₈, in space group R-3m, lies 8 meV per atom below the crystal."]}, "run_times": {"this_property": ["r²SCAN single point with band energies, 5 runs (13 atoms, 72 k-points): from 7 s (bands at 114 k-points) to 16 s (bands at 297 k-points) on 16 vCPUs (AMD EPYC), summing to 56 s.", "r²SCAN single point with band energies (13 atoms, 72 k-points, bands at 1 k-point): 6 s on 4 vCPUs (AMD EPYC).", "BoltzTraP2, band interpolation and Boltzmann transport (13 atoms, 5 bands, 631 irreducible k-points): 8 s on 4 vCPUs (Intel Xeon).", "Together these used 16 vCPU-minutes."]}}